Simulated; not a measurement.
{"material": "amorphous Al₅₃B₃₉P₈ oxide", "family": "silicate glasses and oxynitrides", "design": {"base": "Al", "second": "P", "second_percent": 8, "third": "B", "third_percent": 39, "fourth": null, "fourth_percent": 0, "nitrogen": 0}, "nominal_atomic_percent": {"Al": 20.54, "B": 15.12, "O": 61.24, "P": 3.1}, "method": "The learned potential PET-MAD-S 1.6 cooled 6 melts of about 98 atoms (starting temperature 3300 to 3800 K) at 90 to 100 K/ps, with its pressure corrected to DFT's, to 45% of their starting temperature, and then to 300 K in a few ps. r²SCAN+rVV10 then relaxed each glass's atoms and volume at 0 K. Springs kept the hot anions from pairing. So fast a quench leaves more disorder than a real glass has, and the composition may really crystallise or unmix. VASP then calculated the cells in r²SCAN+rVV10 at one k-point, without spin. A cell counts as relaxed if no force is over 0.15 eV/Å. A learned potential proposes how the ions follow a strain or a field, and directions in which it slides are pinned. That can leave one cell's modulus a fifth too high. The moduli are Voigt's averages, an upper bound. Neighbours are counted within 1.32 times the cation's usual distance to its three nearest anions, and their means are over the cations. The mean bond length averages each kind of bond's median. The formation energy is from the elements' crystals and molecules, whose runs had their own cutoff and k-meshes, with no correction. The electrons' responses are plain r²SCAN's. The spectrum is of independent electrons on a finer mesh, with the empty bands raised by HSE06's shift. Tauc's line is fitted where α is 30,000 to 200,000 per cm, and no gap is given where it ends well below the cells' lowest transitions. The index is at 633 nm, from ε∞ in a finite field, with that spectrum's dispersion.", "check_against_measurements": {"summary": "Against measurements on dense films and bulk glasses of oxides and oxynitrides, this method's mean error, and its root-mean-square error in a change, were: density 1% low and 5% (45 cases); Young's modulus 18% low and 21% (29 cases); index 1% high and 3% (34 cases); dielectric constant κ 3% low and 37% (76 cases); Tauc gap 13% low and 23% (31 cases, and 1 with no value). Over amorphous materials of all sorts, they were 1% high and 2% for 50 bond lengths, and 1% high and 13% for 53 coordination numbers. No formation energy or thermal conductivity was compared.", "properties": {"density": {"bar": "met", "least_change_taken_as_resolved": "12%"}, "Young's modulus": {"bar": "missed, with an error in a change of 21% (23% among films), against a bar of 11% and 64% for predicting no change", "least_change_taken_as_resolved": "26%"}, "refractive index": {"bar": "missed, with an error in a change of 4.1% among films, against a bar of 3.5% and 19% for predicting no change", "least_change_taken_as_resolved": "7%"}, "dielectric constant κ": {"bar": "missed, with an error in a change of 37% (45% among films), against a bar of 15% and 90% for predicting no change", "least_change_taken_as_resolved": "57%"}, "Tauc gap": {"bar": "missed, with an error in a change of 23%, against a bar of 9% and 39% for predicting no change", "least_change_taken_as_resolved": "26%"}, "mean bond length": {"bar": "missed, with an error in a change of 2.7% among films, against a bar of 2% and 22% for predicting no change", "least_change_taken_as_resolved": "4%"}, "mean coordination number": {"bar": "missed, with an error in a change of 13% (15% among films), against a bar of 10% and 69% for predicting no change", "least_change_taken_as_resolved": "17%"}}}, "density_g_per_cm3": {"mean": 2.604, "standard_error": 0.053, "cells": 6}, "youngs_modulus_gpa": {"mean": 91.636, "standard_error": 5.721, "cells": 6}, "refractive_index": {"mean": 1.575, "standard_error": 0.003, "cells": 4}, "static_dielectric_constant": {"mean": 5.936, "standard_error": 0.155, "cells": 4}, "tauc_gap_ev": {"mean": 6.829, "standard_error": 0.073, "cells": 4}, "mean_coordination": {"mean": 3.965, "standard_error": 0.039, "cells": 6}, "mean_bond_length_angstrom": {"mean": 1.658, "standard_error": 0.007, "cells": 6}, "formation_energy_ev_per_atom": {"mean": -2.869, "standard_error": 0.006, "cells": 6}, "reuss_lower_bound_on_youngs_modulus_gpa": 78.466, "neighbours": {"Al": {"O": {"number": 4.62, "median_distance_angstrom": 1.811}}, "B": {"O": {"number": 3.067, "median_distance_angstrom": 1.38}}, "O": {"Al": {"number": 1.553, "median_distance_angstrom": 1.811}, "B": {"number": 0.758, "median_distance_angstrom": 1.38}, "P": {"number": 0.2, "median_distance_angstrom": 1.529}}, "P": {"O": {"number": 4.0, "median_distance_angstrom": 1.529}}}, "spectrum": {"note": "Near and below the gap it includes the defect states that so fast a quench leaves.", "photon_energy_ev": [5.8, 6.3, 6.8, 7.3, 7.8, 8.3, 8.8, 9.3, 9.8], "epsilon_2": [0.0, 0.003, 0.027, 0.084, 0.187, 0.351, 0.604, 1.016, 1.515]}, "notes_on_the_results": {"remarks": ["HSE06's highest filled and lowest empty levels at Γ, which may be a defect's, lie 6.06, 5.89, 6.07, 6.15 eV apart in the cells. It puts the six levels on each side of the gap 1.18 eV further apart, on average, than r²SCAN does.", "Tauc's line is fitted to the cells' mean r²SCAN spectrum of independent electrons, raised by that much, where α is 30,000 to 200,000 cm⁻¹. α first reaches 10,000 cm⁻¹ at 7.05 eV and 100,000 cm⁻¹ at 8.50 eV.", "The cells' own indices are 1.574, 1.568, 1.577, 1.582, and those cells' mean density is 2.614 g/cm³."]}, "run_times": ["melt and quench on the learned potential PET-MAD-S 1.6 (with VASP's single points, to correct its pressure), 6 runs (98 atoms): 5,351 to 5,661 s each on 4 vCPUs (AMD EPYC).", "r²SCAN+rVV10 relaxation in VASP, 6 runs (98 atoms): 253 to 422 s each on 16 vCPUs (AMD EPYC).", "r²SCAN response to a field in VASP, 4 runs (98 atoms): 511 to 897 s each on 16 vCPUs (AMD EPYC, Intel Xeon).", "r²SCAN+rVV10 force constants in VASP, 4 runs (98 atoms): 330 to 657 s each on 16 vCPUs (AMD EPYC, Intel Xeon).", "r²SCAN+rVV10 elastic constants in VASP, 6 runs (98 atoms): 640 to 855 s each on 16 vCPUs (AMD EPYC).", "HSE06 levels in VASP, 4 runs (98 atoms): 86 to 117 s each on 16 vCPUs (AMD EPYC, Intel Xeon).", "r²SCAN optical spectrum in VASP, 4 runs (98 atoms): 209 to 482 s each on 16 vCPUs (AMD EPYC)."]}